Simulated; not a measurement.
{"formula": "Ba6SnO2", "space_group": "C2/m", "property": "relaxed structure and formation energy", "method": {"name": "r²SCAN+rVV10", "program": "dft", "known_error": "On layered crystals in our tests, it missed measured formation enthalpies by 0.08 eV per atom and volumes by 1.9% on average. Its competing phases and elements may have used any of our builds. Put on one zero, their energies agreed within 0.13 meV per atom in nine of ten, but about one magnetic run in fifty ended in another state."}, "notes": ["A learned potential took the relaxation's first steps, and DFT finished it. No distortion of lower symmetry was looked for, except any that an order of spins or orbitals brings, so the crystal may be unstable against one.", "The values with spin–orbit coupling rest on a further run, with no atom moved and the spins started along c. All the others leave it out.", "The hull is built from a list of measured and predicted phases of these elements, in the same method. Most of those were relaxed by a learned potential and then loosely by DFT, which in a few left the potential's cell as it was.", "The states at the Fermi level are averaged over about 0.1 eV.", "A label such as Ba1 counts that element's sites, in the structure's order.", "The formation energy is relative to bcc Ba, grey Sn and O₂ molecules.", "Our list of phases has no other structure of this formula, so none was compared."], "caution": "Some of these results are doubtful; see the notes after them.", "values": {"formation_energy_eV_per_atom": -1.449, "energy_above_hull_meV_per_atom": 110, "cohesive_energy_eV_per_atom": 3.95, "band_gap_eV": 0.0, "states_at_fermi_level_per_eV_per_atom": 0.38, "unenhanced_sommerfeld_coefficient_mJ_per_K2_per_mol_of_atoms": 0.88, "density_g_per_cm3": 4.39, "volume_Å3_per_atom": 40.95, "magnetic_order": "ferromagnetic", "kind_of_order_is_decided_in_this_method": false, "net_moment_μB_per_formula_unit": 1.69, "formation_energy_with_spin_orbit_eV_per_atom": -1.451, "band_gap_with_spin_orbit_eV": 0.0, "dimensions_of_bonding": 2, "is_polar": false, "nearest_neighbours_Å": {"Ba–O": 2.48, "Ba–Sn": 3.45}, "neighbours": {"Ba1": "1 O at 2.48 Å and 1 Sn at 3.45 Å (O–Ba–Sn 91°)", "Ba2": "3 O (1 at 2.58 and 2 at 2.83 Å) and 1 Sn at 3.63 Å [BaO₃, flat, with angles of 94 and 172°]", "Ba3": "1 O at 2.57 Å and 2 Sn at 3.54 Å", "Sn": "8 Ba (2 at 3.45, 4 at 3.54 and 2 at 3.63 Å) [cube]", "O": "5 Ba at 2.48 to 2.83 Å [OBa₅ trigonal bipyramid]"}, "shortest_distances_of_other_pairs_Å": {"Ba–Ba": 3.71}, "lowest_mixture_of_other_formulas": [{"formula": "Ba3SnO", "space_group": "Pm-3m", "share_of_atoms": 0.556, "formation_energy_eV_per_atom": -1.674, "structure_is_from": "the Materials Project"}, {"formula": "BaO", "space_group": "Fm-3m", "share_of_atoms": 0.222, "formation_energy_eV_per_atom": -2.831, "structure_is_from": "the Materials Project"}, {"formula": "Ba", "share_of_atoms": 0.222}], "energy_above_that_mixture_meV_per_atom": 110}, "structure": {"cell": {"a": 15.13, "b": 5.637, "c": 10.974, "beta": 128.05}, "sites": [["Ba", "4i", 0.009, 0, 0.3221], ["Ba", "4i", 0.2871, 0, 0.1337], ["Ba", "4i", 0.3363, 0, 0.7799], ["Sn", "2a", 0, 0, 0], ["O", "4i", 0.1989, 0, 0.8437]], "relaxed_in": "r²SCAN+rVV10", "before_relaxation": {"source": "a calculated one from the Alexandria database", "space_group": "C2/m", "cell": {"a": 15.232, "b": 5.78, "c": 11.371, "beta": 128.82}, "sites": [["Ba", "4i", 0.015, 0, 0.3212], ["Ba", "4i", 0.2897, 0, 0.1328], ["Ba", "4i", 0.3352, 0, 0.7857], ["Sn", "2a", 0, 0, 0], ["O", "4i", 0.1981, 0, 0.8476]]}}, "notes_on_the_results": {"notes": ["In a separate calculation of its elastic constants at 0 K, a strain lowered the structure's energy, so it came out mechanically unstable. These values are for it undistorted.", "Through their 1 O, Ba1 and Ba3 each share corners with 4 Ba (Ba–O–Ba 90 to 132°). Through its 3 O, Ba2 shares edges with 2 Ba, and corners with 8 Ba (Ba–O–Ba 90 to 172°). That count leaves out Sn.", "The strongest bonds, judged by their lengths, form layers, and the shortest contact between those is Ba–Ba at 4.08 Å.", "The magnetic order is undecided, since a rougher run with opposed spins, which are slight within the atomic spheres, ended near or below parallel spins and wasn't followed up. DFT often gives a metal weak moments that the real one lacks, so this one's may not be real.", "Its states at the Fermi level have no value with spin–orbit coupling, since the ground state and the further runs with it and without it don't all have the same net moment, which may or may not be the coupling's doing.", "The Ba–Ba contact of 4.08 Å isn't counted as a bond, but is at most 5% longer than the bonds in Ba metal, so the crystal's bonding may well be three-dimensional after all."]}, "run_times": {"relaxation_and_ground_state": ["The learned potential PET-MAD, first guess at the structure, which DFT may not use (9 atoms): 12 s on 4 vCPUs (AMD EPYC).", "r²SCAN+rVV10 single point, 2 runs (9 atoms): 12 s (108 k-points, light settings) and 30 s (24 k-points, spin-polarised) on 4 vCPUs (AMD EPYC).", "r²SCAN+rVV10 single point, 9 runs (spin-polarised, light settings): from 13 s to 36 s (both of those: 9 atoms, 108 k-points) on 16 vCPUs (AMD EPYC), summing to 3.5 min.", "r²SCAN+rVV10 relaxation, 4 runs (9 atoms): from 18 s (108 k-points, 7 steps) to 65 s (135 k-points, spin-polarised, 8 steps) on 16 vCPUs (AMD EPYC), summing to 2.4 min.", "r²SCAN+rVV10 single point with band energies, 3 runs (9 atoms, 288 k-points, spin-polarised): from 25 s (bands at 15 k-points) to 50 s (bands at 164 k-points) on 16 vCPUs (AMD EPYC), summing to 1.8 min.", "r²SCAN+rVV10 single point with density of states (9 atoms, 60 k-points, 480-point k-mesh for the density of states, spin-polarised): 27 s on 16 vCPUs (AMD EPYC).", "r²SCAN+rVV10+SOC single point with density of states (9 atoms, 60 k-points, 480-point k-mesh for the density of states): 11 min on 16 vCPUs (AMD EPYC).", "Together these used 5.3 vCPU-hours."]}}